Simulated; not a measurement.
{"formula": "BaY2O4", "space_group": "Pnma", "property": "point defect", "of": {"defect": "Ba on Y's site", "site": ["Y", "4c", 0.0735, 0.25, 0.3889]}, "method": {"name": "HSE06 supercell at one k-point, with the atoms relaxed from where r²SCAN left them after a search in PBEsol, and corrected for its size, with r²SCAN's changes of energy in a larger supercell of 168 atoms", "program": "VASP 6.6.1, with our DFT code for the band gap and the permittivities, and pydefect 0.10.1 for the correction", "known_error": "This sort of defect wasn't checked systematically, but donors' levels deeper than 0.1 eV were 0.3 eV from measured ones on average, and anion vacancies' 0.5 eV; it binds localised holes less deeply than our study in r²SCAN, by up to 2 eV in the widest gaps; those tests had no larger supercell and no relaxation in the hybrid."}, "notes": ["This Ba has no valence electron left to give once the defect's charge is −1, so at +1 the further holes are on the host's atoms. Only the nearest neighbours are listed, so longer bonds may be left out. An element's sites are numbered in the order in which the structure lists them.", "The remaining notes are on the crystal's structure and ground state.", "The gap in r²SCAN is typically 20 to 30% too narrow, by our tests."], "caution": "Some of these results are doubtful; see the notes after them.", "values": {"host_band_gap_eV": 4.85, "stable_charges": [2, 1, 0, -1], "further_charges_may_be_stable": true, "transition_levels": [{"charges": "+2/+1", "above_valence_band_eV": 0.43, "below_conduction_band_eV": 4.42}, {"charges": "+1/0", "above_valence_band_eV": 0.43, "below_conduction_band_eV": 4.41}, {"charges": "0/-1", "above_valence_band_eV": 0.78, "below_conduction_band_eV": 4.07}], "capture_of_a_carrier": {"charge_before": 0, "captures": "electron", "zero_phonon_line_eV": 4.07, "relaxation_energy_eV": 0.89, "mean_phonon_energy_meV": 49, "huang_rhys_factor": 18.4, "classical_barrier_to_nonradiative_capture_eV": 2.82, "emission_peak_if_radiative_eV": 3.17, "emission_width_at_300_K_eV": 0.57}}, "structure": {"cell": {"a": 10.412, "b": 3.455, "c": 12.127}, "sites": [["Ba", "4c", 0.2468, 0.25, 0.1491], ["Y", "4c", 0.0735, 0.25, 0.3889], ["Y", "4c", 0.078, 0.25, 0.8911], ["O", "4c", 0.0709, 0.25, 0.5742], ["O", "4c", 0.2906, 0.25, 0.8405], ["O", "4c", 0.384, 0.25, 0.5183], ["O", "4c", 0.4813, 0.25, 0.283]], "relaxed_in": "r²SCAN", "starting_structure": "a calculated one from the Materials Project"}, "ground_state": {"method": "r²SCAN", "program": "our DFT code", "energy_above_hull_meV_per_atom": 0, "magnetic_order": "none"}, "notes_on_the_results": {"notes": ["Charges from +3 to −1 were calculated, in a supercell of 84 atoms whose images lie 10.4 Å apart. There, at one mean-value k-point, away from Γ, VASP relaxed 82 defect structures with PBEsol, and then, with r²SCAN, the best at each charge that the defect held. A relaxation stops, often at its first step in the second functional, once it is predicted to gain under 4 meV more in the first or 8 meV in the second, and that gain is counted. One that runs out of steps may have up to 50 meV left. The size correction (after Kumagai and Oba) uses a static permittivity of 17.5 to 18.7 by axis. Each of two sites of Y had its own search through the charges. The numbers here are for the site Y1, on which the defect costs least in r²SCAN, to within 0.05 eV, at a charge of 0.", "VASP then relaxed the perfect cell and six of the defect's structures in HSE06, on the same lattice. The perfect cell's atoms moved by up to 0.01 Å, which gained 0.02 eV, and the defect's structures were given the same moves beforehand. The valence-band top is the perfect cell's highest level, moved by r²SCAN's step from its k-point to the true top. The gap of 4.85 eV is HSE06's by our DFT code on r²SCAN's structure, plus the 0.01 eV by which relaxing widened it at the cell's k-point.", "With r²SCAN, VASP also relaxed the states that are stable or nearly so in a larger supercell, of 168 atoms whose images lie 14.7 Å apart, and corrected them likewise. That changed their energies by −0.02 eV at +2, −0.04 eV at +1, −0.05 eV at 0 and −0.04 eV at −1. HSE06 wasn't run in that cell, and its energies at those charges are given the same changes.", "As the Fermi level rises through the gap, the defect's charge goes from +2 to +1, then 0, then −1. (+2/+1) lies 0.43 eV above the valence-band top and 4.42 eV below the conduction-band bottom. (+1/0) lies 0.43 eV above the valence-band top and 4.41 eV below the conduction-band bottom. (0/−1) lies 0.78 eV above the valence-band top and 4.07 eV below the conduction-band bottom.", "Counting from the valence-band top, the study from r²SCAN's energies, in HSE06's gap of 4.84 eV on r²SCAN's structure, has (0/−1) at 1.07 eV. That study's energy at a charge of 0 isn't plain r²SCAN's, whose self-interaction tends to spread a carrier. The trapped hole's energy is taken from its orbital, as calculated in the same structure without that carrier.", "At a charge of −1, it has 6 O at 2.51 to 2.69 Å, where Y had 6 O at 2.24 to 2.33 Å, and lies 0.3 Å off the site. At a charge of 0, with one unpaired electron and 66% of the atoms' spin on one O, it has 6 O at 2.54 to 2.64 Å, where Y had 6 O at 2.24 to 2.33 Å. At a charge of +1, it has 7 O at 2.46 to 2.93 Å, where Y had 6 O at 2.24 to 2.33 Å, and lies 0.6 Å off the site, and one O atom has moved 1.1 Å off its site, and two O have formed a bond of 1.50 Å. At a charge of +2, with one unpaired electron and 85% of the atoms' spin on two O, it has 7 O at 2.49 to 2.88 Å, where Y had 6 O at 2.24 to 2.33 Å, and lies 0.6 Å off the site, and 2 O atoms have moved 0.8 to 1.0 Å off their sites, and two O have formed a bond of 1.48 Å.", "At a charge of +3 the run of a structure that isn't among the stable ones in r²SCAN didn't finish soundly, and is left out.", "The defect's own relaxation in HSE06 gained 0.18 eV at +2, 0.04 eV at +1, 0.01 eV at 0 and 0.01 eV at −1. With self-interaction taken out, the study in r²SCAN traps a hole 1.07 eV from the valence-band top, at a charge of 0. Methods can differ by half an eV or more on such a carrier, even on one structure.", "At a charge of 0 the defect can capture an electron from the conduction-band bottom, which frees 4.07 eV. The atoms then move, by 2.3 amu^½ Å in mass-weighted distance, and give 0.89 eV to phonons, so the emission peaks at 3.17 eV. Of that relaxation, 0.30 eV is the correction for the cell's size, mostly for the ions' polarisation beyond it. The motion and its forces are only those within the cell. By the forces that set off that motion, the phonons' mean energy is 49 meV, and so the Huang–Rhys factor is 18. That makes the band 0.49 eV wide at half its height in the cold, and 0.57 eV at 300 K. The two states' parabolas cross 2.8 eV up, which is the classical barrier to capture without light. Any error in HSE06's gap passes into these energies. Stiff modes rule the phonons' mean energy, so the Huang–Rhys factor is a lower bound. In our one test, HSE06 put the emission of C in GaN 0.6 eV too low.", "The levels on the other site are only for information, and are from r²SCAN's energies in the first supercell, counted from HSE06's valence-band top. On Y2 it costs 0.35 eV more in mid-gap, and has (+2/0) unsettled at 0.17 eV; (0/−1) at 1.11 eV.", "The charge +1 is stable by only 0.01 eV, which is within this method's error, so it may not be stable at all. In the study in r²SCAN, the last hole at a charge of +2 and +1 is bound hardly more deeply, if at all, than one that traps itself in the perfect crystal, which gains 0.46 eV with its self-interaction avoided. So it may belong or pass to the host, and those charges may not be stable. HSE06 often makes so wide a gap too narrow, by a few tenths of an eV or, in the widest, by over 2 eV, so levels may lie further from one edge or both than is given, and one just inside the true gap may be missed.", "The remaining notes are on the crystal's structure and ground state.", "Learned potentials relaxed some other structures of this formula and put them higher, and DFT didn't calculate them, so one may still be lower."]}, "run_times": {"this_property": ["Our DFT code, r²SCAN single point (28 atoms, 24 k-points): 22 s on 4 vCPUs (Intel Xeon 6975P-C).", "Our DFT code, HSE06 single point with band energies (28 atoms, 12 k-points, bands at 4 k-points): 2.0 min on 16 vCPUs (AMD EPYC).", "Our DFT code, r²SCAN single point with band energies (28 atoms, 48 k-points, bands at 4 k-points): 22 s on 4 vCPUs (Intel Xeon 6975P-C).", "Our DFT code, r²SCAN DFPT Γ-point phonons, permittivity and Born charges with their ground state (28 atoms, 24 k-points, further k-points of its own for the field's response): 56 s on 16 vCPUs (AMD EPYC).", "pydefect, finite-size charge corrections, 107 runs: 2 to 7 s each on 4 vCPUs, summing to 4.6 min.", "Its runs, timed or not, include those on the perfect crystal, and the semilocal search for the defect's structures."]}}